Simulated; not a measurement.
{"material": "Ti₃SiC₂ on Ge(001)", "family": "metallic compounds on silicon and germanium", "design": {"semiconductor": "Ge", "face": "(001)", "contact": "Ti3SiC2"}, "name": "Ti₃SiC₂ on Ge(001)", "semiconductor": "Ge", "semiconductor_face": "(001)", "contact": "Ti3SiC2", "contact_structure": "MAX phase", "contact_space_group": "P6_3/mmc", "spin": "none, so any magnetic order is left out", "terminating_element": null, "segregated_element": null, "method": "Periodic cells of alternating semiconductor and contact, each with two interfaces and its own orientation of the contact, which takes the strain. The learned potential PET-MAD chose each cell's endings and arrangement. Our DFT code then relaxed all but the semiconductor's middle in r²SCAN (PAW, 480 eV). A barrier joins r²SCAN's Fermi level to the bulk's HSE06 band edges through the electrostatic potential in that middle, with spin–orbit coupling in the valence edge. It and the interface energy are means of the cell's two interfaces. The interface energy is against the bulk semiconductor and the strained contact, whose strain energy is the learned potential's, at the chemical potentials given, which are in the middle of any range that is left free, and against the pure element for any added atoms. That with no reservoir has each cell at the potentials that favour it least, of those that the two crystals allow. A relaxation has settled once its forces are under 0.12 eV/Å and the next step promises under 0.03 eV, or once they are under 0.35 eV/Å and two steps have gained under 0.03 eV.", "check_against_measurements": {"summary": "This method failed its comparison with measurements on such contacts. Against published barriers of 12 compound contacts on Si and Ge, half of them sputtered nitrides and most with one reading, it was 0.30 eV off (root mean square). The difference between two contacts was 0.36 eV off, which is worse than the 0.26 eV of predicting none, and had the right sign in only 7 of 18 pairs that differ by 0.2 eV or more. Three of the nitrides, including the worst miss, had an amorphous layer at the interface, which the calculation lacks, but it fails without them too. SiGe and interface energies are unchecked. So these values are this method's, and aren't known to be a real contact's.", "properties": {}}, "known_limit": "In the comparison with measurements, six of the seven contacts on Ge whose electron barriers were calculated under 0.35 eV measure 0.49 to 0.60 eV. So a low calculated electron barrier on Ge, or a high one for holes, is probably not a real contact's.", "notes": ["every interface is clean and at 0 K; the search lets the outer 3 to 4 Å of each crystal mix, which for a reactive metal can take up most or all of the contact, as that may be only 11 Å thick", "the search is short and can miss the lowest arrangement, and the barriers have no image lowering or band bending", "the k-mesh is shifted to leave out the zone's centre, so states at a band's very edge aren't sampled; a negative barrier means that the Fermi level lies in the band, and its size is rough", "VASP supplied the band edges' small steps from the k-mesh to the true extrema, and the spin–orbit shift"], "caution": "Some of these results are doubtful; see the notes after them.", "electron_barrier_eV": 0.46, "hole_barrier_eV": 0.19, "hse06_band_gap_eV": 0.65, "interface_energy_J_per_m2": -0.41, "interface_energy_with_no_reservoir_J_per_m2": 1.67, "values_are": "means over the cells", "cells_without_a_result": 0, "barrier_standard_error_eV": 0.1, "barrier_standard_error_is": "from the 0.14 eV by which such a contact's cells usually scatter", "chemical_potentials_against_the_elements_eV": {"Ge": 0.0, "Ti": -0.65, "Si": -1.95, "C": -0.97}, "cells": [{"contact_face": "(0001)", "contact_strains_percent": [2.9, -3.9], "area_angstrom2": 96.6, "formula": "C48Ge94Si12Ti74", "electron_barrier_eV": 0.48, "hole_barrier_eV": 0.18, "interface_energy_J_per_m2": -0.48, "rough_electron_barriers_at_the_semiconductors_upper_and_lower_faces_from_the_field_in_its_middle_eV": [0.41, 0.55], "depth_of_the_deepest_atom_whose_bonding_differs_from_the_bulks_angstrom": 5.6, "k_mesh": [4, 4, 1], "largest_force_eV_per_angstrom": 0.056, "relaxation_settled": true, "thickest_mixed_layer_angstrom": 0.7, "contact_atoms": 134, "contact_atoms_over_3.6_angstrom_from_the_semiconductors": 92, "structure_from_the_learned_potential": {"lattice_angstrom": [[4.013, 8.027, 0.0], [-8.027, 8.027, 0.0], [5.433, 0.157, 37.686]], "species": ["Ti", "Ti", "Ti", "Ti", "Ti", "Ti", "Ti", "Ti", "Ti", "Ti", "Ti", "Ti", "C", "C", "C", "C", "C", "C", "C", "C", "C", "C", "C", "C", "Ti", "Ti", "Ti", "Ti", "Ti", "Ti", "Ti", "Ti", "Ti", "Ti", "Ti", "Ti", "Ge", "Ge", "Ge", "Ge", "Ge", "Ge", "Ge", "Ge", "Ge", "Ge", "Ti", "Ge", "Ge", "Ge", "Ge", "Ge", "Ge", "Ge", "Ge", "Ge", "Ge", "Ge", "Ge", "Ge", "Ge", "Ge", "Ge", "Ge", "Ge", "Ge", "Ge", "Ge", "Ge", "Ge", "Ge", "Ge", "Ge", "Ge", "Ge", "Ge", "Ge", "Ge", "Ge", "Ge", "Ge", "Ge", "Ge", "Ge", "Ge", "Ge", "Ge", "Ge", "Ge", "Ge", "Ge", "Ge", "Ge", "Ge", "Ge", "Ge", "Ge", "Ge", "Ge", "Ge", "Ge", "Ge", "Ge", "Ge", "Ge", "Ge", "Ge", "Ge", "Ge", "Ge", "Ge", "Ge", "Ge", "Ge", "Ge", "Ge", "Ge", "Ge", "Ge", "Ge", "Ti", "Ge", "Ge", "Ge", "Ge", "Ge", "Ge", "Ge", "Ge", "Ge", "Ge", "Ge", "Ti", "Ti", "Ti", "Ti", "Ti", "Ti", "Ti", "Ti", "Ti", "Ti", "Ti", "Ti", "C", "C", "C", "C", "C", "C", "C", "C", "C", "C", "C", "C", "Ti", "Ti", "Ti", "Ti", "Ti", "Ti", "Ti", "Ti", "Ti", "Ti", "Ti", "Ti", "C", "C", "C", "C", "C", "C", "C", "C", "C", "C", "C", "C", "Ti", "Ti", "Ti", "Ti", "Ti", "Ti", "Ti", "Ti", "Ti", "Ti", "Ti", "Ti", "Si", "Si", "Si", "Si", "Si", "Si", "Si", "Si", "Si", "Si", "Si", "Si", "Ti", "Ti", "Ti", "Ti", "Ti", "Ti", "Ti", "Ti", "Ti", "Ti", "Ti", "Ti", "C", "C", "C", "C", "C", "C", "C", "C", "C", "C", "C", "C"], "cartesian_positions_angstrom": [[0.237, 1.668, -13.542], [1.241, 9.684, -13.53], [-4.785, 9.682, -13.53], [-1.764, 9.672, -13.514], [2.905, 7.0, -13.524], [-6.115, 6.996, -13.518], [-3.443, 12.373, -13.512], [-1.434, 4.352, -13.503], [-0.431, 12.376, -13.499], [1.564, 4.348, -13.507], [-3.111, 7.008, -13.483], [-0.105, 7.006, -13.487], [-7.672, 7.876, -12.254], [-1.297, 2.574, -12.236], [-6.341, 10.59, -12.23], [-3.328, 10.595, -12.22], [-0.297, 10.569, -12.219], [1.361, 7.897, -12.214], [-4.676, 7.894, -12.197], [-1.993, 13.269, -12.181], [-4.991, 13.263, -12.191], [-1.653, 7.903, -12.177], [-3.016, 5.24, -12.158], [0.015, 5.219, -12.166], [2.847, 8.814, -11.184], [-2.825, 3.426, -11.161], [-1.838, 11.456, -11.16], [-6.248, 8.796, -11.156], [-4.888, 11.461, -11.156], [-3.233, 8.851, -11.108], [0.17, 3.433, -11.097], [-3.535, 14.184, -11.103], [-0.162, 8.808, -11.094], [-4.57, 6.17, -11.054], [1.49, 6.123, -11.064], [-1.538, 6.12, -11.045], [1.651, 9.796, -9.078], [-1.82, 9.797, -9.085], [2.83, 7.247, -9.084], [-5.219, 9.856, -9.028], [-2.802, 7.275, -9.025], [-0.004, 6.793, -8.991], [1.916, 4.307, -8.812], [-6.053, 7.344, -8.797], [-1.985, 4.341, -8.738], [-1.982, 12.393, -8.692], [0.222, 1.79, -8.509], [-0.094, 8.784, -7.602], [-4.034, 12.077, -7.279], [-0.012, 4.272, -7.176], [-4.011, 4.237, -7.166], [-4.15, 7.933, -7.121], [-3.914, 15.739, -7.074], [-0.001, 2.048, -5.758], [0.003, 6.342, -5.744], [-0.0, 10.263, -5.661], [-4.023, 6.061, -5.593], [-4.004, 10.058, -5.766], [-4.008, 13.872, -5.592], [-6.02, 6.02, -4.257], [-6.02, 10.033, -4.257], [2.007, 6.02, -4.257], [-2.007, 2.007, -4.257], [-2.007, 6.02, -4.257], [-2.007, 10.033, -4.257], [-6.02, 8.027, -2.838], [-6.02, 12.04, -2.838], [2.007, 8.027, -2.838], [-2.007, 4.013, -2.838], [-2.007, 8.027, -2.838], [-2.007, 12.04, -2.838], [-4.013, 4.013, -1.419], [-4.013, 8.027, -1.419], [-4.013, 12.04, -1.419], [-8.027, 8.027, -1.419], [0.0, 4.013, -1.419], [0.0, 8.027, -1.419], [-4.013, 6.02, 0.0], [-4.013, 10.033, 0.0], [-4.013, 14.047, 0.0], [0.0, 2.007, 0.0], [0.0, 6.02, 0.0], [0.0, 10.033, 0.0], [-2.007, 2.007, 1.419], [-2.007, 6.02, 1.419], [-2.007, 10.033, 1.419], [-6.02, 6.02, 1.419], [-6.02, 10.033, 1.419], [2.007, 6.02, 1.419], [-2.007, 4.013, 2.838], [-2.007, 8.027, 2.838], [-2.007, 12.04, 2.838], [-6.02, 8.027, 2.838], [-6.02, 12.04, 2.838], [2.007, 8.027, 2.838], [-8.027, 8.027, 4.257], [0.0, 4.013, 4.257], [0.0, 8.027, 4.257], [-4.013, 4.013, 4.257], [-4.013, 8.027, 4.257], [-4.013, 12.04, 4.257], [-0.068, 1.99, 5.67], [0.004, 6.016, 5.567], [-0.089, 10.067, 5.745], [-3.984, 6.025, 5.7], [-4.017, 10.035, 5.796], [-3.999, 14.033, 5.684], [1.957, 5.958, 7.014], [-1.914, 6.073, 7.057], [-1.995, 13.972, 7.118], [-2.039, 1.997, 7.122], [-6.154, 10.068, 7.173], [-2.047, 9.976, 7.426], [-1.448, 4.069, 8.345], [-0.917, 7.875, 8.447], [1.047, 4.126, 8.417], [1.587, 7.932, 8.39], [-5.932, 7.954, 8.502], [-2.229, 12.133, 8.782], [-3.777, 8.95, 9.495], [-6.042, 10.18, 10.103], [0.595, 9.902, 10.679], [-3.984, 11.901, 10.681], [2.45, 7.384, 10.674], [-0.755, 12.618, 10.721], [-2.048, 4.311, 10.737], [-3.568, 6.887, 10.792], [-0.884, 7.226, 10.824], [-6.771, 7.471, 10.781], [-0.39, 1.79, 10.809], [1.24, 4.659, 10.835], [-1.988, 9.952, 10.917], [-4.131, 14.303, 12.806], [-3.779, 8.953, 12.805], [0.883, 6.318, 12.824], [-0.423, 3.597, 12.859], [-5.137, 6.291, 12.88], [-5.449, 11.63, 12.883], [2.199, 8.989, 12.89], [-2.434, 11.643, 12.903], [-2.121, 6.26, 12.922], [-3.466, 3.589, 12.927], [-6.804, 9.002, 12.911], [-0.763, 8.96, 12.951], [2.438, 5.394, 13.941], [-2.596, 13.427, 13.959], [3.774, 8.054, 13.952], [-3.908, 10.719, 13.966], [-0.556, 5.381, 13.97], [-5.24, 8.066, 13.962], [-2.263, 8.058, 13.988], [-1.899, 2.719, 13.994], [-3.594, 5.38, 14.003], [1.107, 2.726, 14.0], [0.771, 8.053, 14.009], [-0.904, 10.737, 14.035], [2.328, 7.159, 15.263], [-4.037, 12.528, 15.268], [-6.712, 7.169, 15.268], [0.988, 4.502, 15.268], [-3.704, 7.172, 15.289], [-5.358, 9.839, 15.28], [-2.372, 9.836, 15.296], [-0.685, 7.159, 15.298], [-0.35, 1.816, 15.289], [-2.017, 4.491, 15.299], [-1.029, 12.524, 15.304], [0.656, 9.844, 15.314], [-2.483, 11.624, 16.587], [-0.804, 8.944, 16.598], [0.871, 6.272, 16.579], [-5.485, 11.625, 16.573], [-3.818, 8.945, 16.592], [-2.142, 6.271, 16.594], [-0.464, 3.597, 16.582], [-6.823, 8.947, 16.577], [-5.157, 6.275, 16.585], [-3.479, 3.598, 16.597], [2.211, 8.944, 16.584], [-4.148, 14.299, 16.568], [-2.608, 13.403, 17.688], [-0.93, 10.726, 17.704], [0.75, 8.046, 17.698], [2.418, 5.374, 17.68], [-3.944, 10.73, 17.695], [-2.267, 8.048, 17.706], [-0.589, 5.372, 17.697], [1.081, 2.7, 17.685], [-5.283, 8.05, 17.696], [-3.605, 5.375, 17.7], [-1.926, 2.698, 17.699], [3.755, 8.048, 17.685], [-4.098, 12.507, 19.731], [-2.425, 9.821, 19.732], [-0.731, 7.124, 19.733], [0.947, 4.46, 19.732], [-5.442, 9.821, 19.732], [-3.773, 7.128, 19.733], [-2.075, 4.457, 19.734], [-0.397, 1.781, 19.733], [-6.783, 7.131, 19.732], [-1.095, 12.501, 19.733], [0.605, 9.811, 19.734], [2.281, 7.123, 19.732], [-2.604, 13.405, 21.773], [-0.924, 10.731, 21.758], [0.752, 8.048, 21.766], [2.42, 5.376, 21.78], [-3.938, 10.733, 21.761], [-2.262, 8.049, 21.754], [-0.585, 5.371, 21.767], [1.081, 2.703, 21.776], [-5.28, 8.05, 21.763], [-3.603, 5.372, 21.764], [-1.924, 2.7, 21.771], [3.754, 8.049, 21.776], [-2.476, 11.629, 22.874], [-0.8, 8.944, 22.863], [0.874, 6.271, 22.884], [-5.482, 11.626, 22.883], [-3.812, 8.945, 22.861], [-2.14, 6.269, 22.868], [-0.464, 3.596, 22.884], [-6.822, 8.942, 22.882], [-5.156, 6.272, 22.878], [-3.478, 3.597, 22.876], [2.209, 8.943, 22.883], [-4.149, 14.302, 22.892]]}, "structure_relaxed_in_r2scan": {"lattice_angstrom": [[4.013, 8.027, 0.0], [-8.027, 8.027, 0.0], [5.423, 0.145, 37.651]], "species": ["Ti", "Ti", "Ti", "Ti", "Ti", "Ti", "Ti", "Ti", "Ti", "Ti", "Ti", "Ti", "C", "C", "C", "C", "C", "C", "C", "C", "C", "C", "C", "C", "Ti", "Ti", "Ti", "Ti", "Ti", "Ti", "Ti", "Ti", "Ti", "Ti", "Ti", "Ti", "Ge", "Ge", "Ge", "Ge", "Ge", "Ge", "Ge", "Ge", "Ge", "Ge", "Ti", "Ge", "Ge", "Ge", "Ge", "Ge", "Ge", "Ge", "Ge", "Ge", "Ge", "Ge", "Ge", "Ge", "Ge", "Ge", "Ge", "Ge", "Ge", "Ge", "Ge", "Ge", "Ge", "Ge", "Ge", "Ge", "Ge", "Ge", "Ge", "Ge", "Ge", "Ge", "Ge", "Ge", "Ge", "Ge", "Ge", "Ge", "Ge", "Ge", "Ge", "Ge", "Ge", "Ge", "Ge", "Ge", "Ge", "Ge", "Ge", "Ge", "Ge", "Ge", "Ge", "Ge", "Ge", "Ge", "Ge", "Ge", "Ge", "Ge", "Ge", "Ge", "Ge", "Ge", "Ge", "Ge", "Ge", "Ge", "Ge", "Ge", "Ge", "Ge", "Ge", "Ge", "Ti", "Ge", "Ge", "Ge", "Ge", "Ge", "Ge", "Ge", "Ge", "Ge", "Ge", "Ge", "Ti", "Ti", "Ti", "Ti", "Ti", "Ti", "Ti", "Ti", "Ti", "Ti", "Ti", "Ti", "C", "C", "C", "C", "C", "C", "C", "C", "C", "C", "C", "C", "Ti", "Ti", "Ti", "Ti", "Ti", "Ti", "Ti", "Ti", "Ti", "Ti", "Ti", "Ti", "C", "C", "C", "C", "C", "C", "C", "C", "C", "C", "C", "C", "Ti", "Ti", "Ti", "Ti", "Ti", "Ti", "Ti", "Ti", "Ti", "Ti", "Ti", "Ti", "Si", "Si", "Si", "Si", "Si", "Si", "Si", "Si", "Si", "Si", "Si", "Si", "Ti", "Ti", "Ti", "Ti", "Ti", "Ti", "Ti", "Ti", "Ti", "Ti", "Ti", "Ti", "C", "C", "C", "C", "C", "C", "C", "C", "C", "C", "C", "C"], "cartesian_positions_angstrom": [[0.243, 1.67, -13.539], [1.252, 9.688, -13.537], [-4.778, 9.691, -13.528], [-1.763, 9.682, -13.523], [2.913, 7.006, -13.509], [-6.11, 7.006, -13.517], [-3.44, 12.375, -13.511], [-1.427, 4.356, -13.501], [-0.423, 12.38, -13.512], [1.572, 4.356, -13.499], [-3.106, 7.016, -13.488], [-0.1, 7.014, -13.488], [-7.671, 7.876, -12.243], [-1.308, 2.582, -12.234], [-6.339, 10.599, -12.221], [-3.334, 10.598, -12.209], [-0.304, 10.583, -12.236], [1.363, 7.904, -12.22], [-4.675, 7.894, -12.193], [-1.982, 13.274, -12.199], [-4.983, 13.262, -12.183], [-1.657, 7.912, -12.192], [-3.01, 5.245, -12.176], [0.019, 5.228, -12.156], [2.841, 8.818, -11.181], [-2.836, 3.436, -11.168], [-1.845, 11.47, -11.174], [-6.254, 8.801, -11.165], [-4.896, 11.477, -11.143], [-3.23, 8.845, -11.118], [0.156, 3.427, -11.096], [-3.518, 14.168, -11.093], [-0.174, 8.831, -11.14], [-4.561, 6.148, -11.075], [1.493, 6.135, -11.065], [-1.543, 6.128, -11.056], [1.59, 9.787, -9.13], [-1.768, 9.797, -9.114], [2.98, 7.228, -9.12], [-5.218, 9.817, -9.038], [-2.797, 7.296, -9.03], [-0.007, 6.863, -9.066], [1.927, 4.299, -8.76], [-6.1, 7.372, -8.807], [-1.984, 4.299, -8.758], [-2.023, 12.358, -8.717], [0.154, 1.797, -8.576], [-0.087, 8.753, -7.576], [-4.04, 12.108, -7.24], [-0.031, 4.198, -7.135], [-4.017, 4.244, -7.174], [-4.16, 7.942, -7.115], [-3.895, 15.816, -7.029], [-0.002, 2.063, -5.726], [-0.0, 6.304, -5.735], [0.002, 10.27, -5.658], [-4.028, 6.061, -5.591], [-4.001, 10.057, -5.764], [-4.012, 13.914, -5.584], [-6.02, 6.02, -4.257], [-6.02, 10.033, -4.257], [2.007, 6.02, -4.257], [-2.007, 2.007, -4.257], [-2.007, 6.02, -4.257], [-2.007, 10.033, -4.257], [-6.02, 8.027, -2.838], [-6.02, 12.04, -2.838], [2.007, 8.027, -2.838], [-2.007, 4.013, -2.838], [-2.007, 8.027, -2.838], [-2.007, 12.04, -2.838], [-4.013, 4.013, -1.419], [-4.013, 8.027, -1.419], [-4.013, 12.04, -1.419], [-8.027, 8.027, -1.419], [0.0, 4.013, -1.419], [0.0, 8.027, -1.419], [-4.013, 6.02, 0.0], [-4.013, 10.033, 0.0], [-4.013, 14.047, 0.0], [0.0, 2.007, 0.0], [0.0, 6.02, 0.0], [0.0, 10.033, 0.0], [-2.007, 2.007, 1.419], [-2.007, 6.02, 1.419], [-2.007, 10.033, 1.419], [-6.02, 6.02, 1.419], [-6.02, 10.033, 1.419], [2.007, 6.02, 1.419], [-2.007, 4.013, 2.838], [-2.007, 8.027, 2.838], [-2.007, 12.04, 2.838], [-6.02, 8.027, 2.838], [-6.02, 12.04, 2.838], [2.007, 8.027, 2.838], [-8.027, 8.027, 4.257], [0.0, 4.013, 4.257], [0.0, 8.027, 4.257], [-4.013, 4.013, 4.257], [-4.013, 8.027, 4.257], [-4.013, 12.04, 4.257], [-0.058, 1.99, 5.669], [0.015, 6.014, 5.574], [-0.066, 10.068, 5.723], [-3.98, 6.028, 5.691], [-4.009, 10.033, 5.794], [-4.0, 14.034, 5.686], [1.969, 5.973, 7.036], [-1.919, 6.052, 7.052], [-1.984, 13.974, 7.118], [-2.032, 1.996, 7.125], [-6.144, 10.074, 7.187], [-2.006, 9.958, 7.398], [-1.447, 4.055, 8.347], [-0.932, 7.87, 8.408], [1.058, 4.113, 8.402], [1.567, 7.951, 8.399], [-5.951, 7.954, 8.53], [-2.187, 12.106, 8.774], [-3.74, 8.954, 9.466], [-5.98, 10.08, 10.164], [0.657, 9.884, 10.654], [-3.958, 11.821, 10.652], [2.4, 7.393, 10.699], [-0.752, 12.651, 10.717], [-1.962, 4.308, 10.754], [-3.6, 6.939, 10.804], [-0.89, 7.204, 10.805], [-6.818, 7.429, 10.81], [-0.373, 1.791, 10.814], [1.203, 4.577, 10.828], [-1.946, 9.963, 10.892], [-4.147, 14.303, 12.814], [-3.813, 8.954, 12.799], [0.878, 6.3, 12.804], [-0.437, 3.593, 12.859], [-5.158, 6.297, 12.869], [-5.456, 11.612, 12.855], [2.188, 8.979, 12.888], [-2.446, 11.63, 12.893], [-2.134, 6.262, 12.899], [-3.476, 3.587, 12.89], [-6.813, 8.993, 12.907], [-0.776, 8.944, 12.926], [2.432, 5.382, 13.926], [-2.602, 13.421, 13.943], [3.763, 8.049, 13.946], [-3.913, 10.719, 13.95], [-0.566, 5.38, 13.946], [-5.253, 8.063, 13.95], [-2.274, 8.054, 13.965], [-1.915, 2.715, 13.973], [-3.601, 5.375, 13.97], [1.102, 2.718, 13.982], [0.761, 8.041, 13.979], [-0.911, 10.729, 14.001], [2.316, 7.156, 15.244], [-4.039, 12.518, 15.251], [-6.719, 7.164, 15.254], [0.985, 4.495, 15.248], [-3.708, 7.165, 15.261], [-5.365, 9.839, 15.264], [-2.37, 9.83, 15.272], [-0.69, 7.151, 15.27], [-0.356, 1.816, 15.272], [-2.025, 4.486, 15.27], [-1.031, 12.518, 15.273], [0.648, 9.84, 15.286], [-2.483, 11.62, 16.544], [-0.807, 8.941, 16.551], [0.867, 6.27, 16.541], [-5.486, 11.621, 16.536], [-3.819, 8.942, 16.546], [-2.145, 6.267, 16.546], [-0.47, 3.595, 16.538], [-6.824, 8.945, 16.542], [-5.159, 6.27, 16.543], [-3.48, 3.594, 16.549], [2.205, 8.942, 16.547], [-4.151, 14.295, 16.532], [-2.604, 13.398, 17.65], [-0.928, 10.722, 17.661], [0.748, 8.042, 17.659], [2.416, 5.37, 17.645], [-3.936, 10.723, 17.658], [-2.264, 8.04, 17.66], [-0.591, 5.367, 17.657], [1.082, 2.698, 17.651], [-5.276, 8.043, 17.659], [-3.603, 5.369, 17.657], [-1.925, 2.697, 17.659], [3.756, 8.043, 17.648], [-4.102, 12.5, 19.702], [-2.408, 9.812, 19.701], [-0.75, 7.125, 19.702], [0.935, 4.457, 19.701], [-5.436, 9.829, 19.699], [-3.757, 7.113, 19.702], [-2.075, 4.467, 19.704], [-0.408, 1.782, 19.704], [-6.769, 7.122, 19.701], [-1.084, 12.506, 19.703], [0.601, 9.808, 19.703], [2.272, 7.13, 19.702], [-2.603, 13.399, 21.758], [-0.924, 10.726, 21.747], [0.75, 8.041, 21.749], [2.418, 5.372, 21.755], [-3.935, 10.728, 21.743], [-2.264, 8.04, 21.744], [-0.591, 5.368, 21.746], [1.081, 2.698, 21.752], [-5.279, 8.041, 21.747], [-3.606, 5.369, 21.756], [-1.926, 2.696, 21.751], [3.753, 8.043, 21.755], [-2.477, 11.624, 22.861], [-0.805, 8.943, 22.853], [0.87, 6.269, 22.862], [-5.484, 11.625, 22.861], [-3.814, 8.942, 22.846], [-2.142, 6.267, 22.858], [-0.47, 3.594, 22.864], [-6.825, 8.938, 22.86], [-5.159, 6.267, 22.868], [-3.482, 3.594, 22.864], [2.203, 8.941, 22.866], [-4.151, 14.298, 22.874]]}}, {"contact_face": "(0001)", "contact_strains_percent": [6.8, 2.8], "area_angstrom2": 80.5, "formula": "C54Ge75Si18Ti83", "electron_barrier_eV": 0.45, "hole_barrier_eV": 0.2, "interface_energy_J_per_m2": -0.34, "rough_electron_barriers_at_the_semiconductors_upper_and_lower_faces_from_the_field_in_its_middle_eV": [0.39, 0.51], "depth_of_the_deepest_atom_whose_bonding_differs_from_the_bulks_angstrom": 5.6, "k_mesh": [6, 2, 1], "largest_force_eV_per_angstrom": 0.114, "relaxation_settled": true, "thickest_mixed_layer_angstrom": 0.6, "contact_atoms": 155, "contact_atoms_over_3.6_angstrom_from_the_semiconductors": 124, "structure_from_the_learned_potential": {"lattice_angstrom": [[4.013, 4.013, 0.0], [-12.04, 8.027, 0.0], [-6.262, 1.067, 45.123]], "species": ["Ti", "Ti", "Ti", "Ti", "Ti", "Ti", "Ti", "Ti", "Ti", "C", "C", "C", "C", "C", "C", "C", "C", "C", "Ti", "Ti", "Ti", "Ti", "Ti", "Ti", "Ti", "Ti", "Ti", "Ge", "Ge", "Ge", "Ge", "Ge", "Ge", "Ge", "Ge", "Ti", "Ge", "Ge", "Ge", "Ge", "Ge", "Ge", "Ge", "Ge", "Ge", "Ge", "Ge", "Ge", "Ge", "Ge", "Ge", "Ge", "Ge", "Ge", "Ge", "Ge", "Ge", "Ge", "Ge", "Ge", "Ge", "Ge", "Ge", "Ge", "Ge", "Ge", "Ge", "Ge", "Ge", "Ge", "Ge", "Ge", "Ge", "Ge", "Ge", "Ge", "Ge", "Ge", "Ge", "Ge", "Ge", "Ge", "Ge", "Ge", "Ge", "Ge", "Ge", "Ge", "Ge", "Ge", "Ge", "Ge", "Ge", "Ge", "Ge", "Ge", "Ti", "Ge", "Ge", "Ge", "Ge", "Ge", "Ge", "Ge", "Ti", "Ti", "Ti", "Ti", "Ti", "Ti", "Ti", "Ti", "Ti", "C", "C", "C", "C", "C", "C", "C", "C", "C", "Ti", "Ti", "Ti", "Ti", "Ti", "Ti", "Ti", "Ti", "Ti", "C", "C", "C", "C", "C", "C", "C", "C", "C", "Ti", "Ti", "Ti", "Ti", "Ti", "Ti", "Ti", "Ti", "Ti", "Si", "Si", "Si", "Si", "Si", "Si", "Si", "Si", "Si", "Ti", "Ti", "Ti", "Ti", "Ti", "Ti", "Ti", "Ti", "Ti", "C", "C", "C", "C", "C", "C", "C", "C", "C", "Ti", "Ti", "Ti", "Ti", "Ti", "Ti", "Ti", "Ti", "Ti", "C", "C", "C", "C", "C", "C", "C", "C", "C", "Ti", "Ti", "Ti", "Ti", "Ti", "Ti", "Ti", "Ti", "Ti", "Si", "Si", "Si", "Si", "Si", "Si", "Si", "Si", "Si", "Ti", "Ti", "Ti", "Ti", "Ti", "Ti", "Ti", "Ti", "Ti", "C", "C", "C", "C", "C", "C", "C", "C", "C"], "cartesian_positions_angstrom": [[-4.143, 7.485, -14.822], [-7.251, 6.612, -14.825], [-9.457, 8.848, -14.812], [0.339, 3.05, -14.78], [-5.028, 4.361, -14.788], [-6.361, 9.723, -14.809], [3.434, 3.928, -14.782], [-1.889, 5.263, -14.759], [-2.806, 2.124, -14.748], [-10.802, 7.49, -13.561], [-5.487, 6.154, -13.551], [-4.614, 9.282, -13.549], [2.134, 2.601, -13.518], [-2.344, 7.034, -13.518], [-1.026, 1.674, -13.505], [-7.69, 8.403, -13.529], [-3.25, 3.907, -13.477], [-0.114, 4.823, -13.425], [0.808, 1.227, -12.551], [-6.878, 4.803, -12.545], [-9.026, 7.073, -12.516], [-3.704, 5.717, -12.506], [-1.449, 3.434, -12.494], [-5.927, 7.912, -12.515], [-8.089, 10.202, -12.481], [1.658, 4.319, -12.422], [-0.568, 6.642, -12.409], [-7.434, 6.49, -10.478], [-5.294, 4.892, -10.478], [0.052, 2.561, -10.444], [-4.137, 7.262, -10.473], [-9.515, 9.528, -10.388], [-6.173, 10.051, -10.229], [-2.566, 2.153, -10.214], [-1.932, 5.867, -10.115], [-12.072, 7.992, -9.841], [1.543, 3.959, -8.984], [-6.05, 7.976, -8.878], [-2.193, 3.972, -8.542], [-9.858, 7.952, -8.467], [-1.918, 7.773, -8.432], [3.939, 4.052, -7.226], [-4.07, 8.055, -7.198], [-0.116, 3.996, -7.16], [-7.868, 8.026, -7.067], [-4.029, 3.992, -6.963], [-0.002, 1.995, -5.721], [-8.015, 5.999, -5.682], [-8.028, 10.092, -5.719], [0.006, 5.964, -5.659], [-4.026, 6.077, -5.684], [-6.02, 10.033, -4.257], [-2.007, 6.02, -4.257], [-6.02, 6.02, -4.257], [2.007, 2.007, -4.257], [-2.007, 2.007, -4.257], [-10.033, 8.027, -2.838], [-2.007, 8.027, -2.838], [-6.02, 8.027, -2.838], [2.007, 4.013, -2.838], [-2.007, 4.013, -2.838], [-4.013, 8.027, -1.419], [0.0, 4.013, -1.419], [-4.013, 4.013, -1.419], [-8.027, 8.027, -1.419], [4.013, 4.013, -1.419], [-8.027, 6.02, 0.0], [0.0, 6.02, 0.0], [-4.013, 6.02, 0.0], [-8.027, 10.033, 0.0], [0.0, 2.007, 0.0], [-2.007, 6.02, 1.419], [2.007, 2.007, 1.419], [-2.007, 2.007, 1.419], [-6.02, 6.02, 1.419], [-6.02, 10.033, 1.419], [-2.007, 8.027, 2.838], [2.007, 4.013, 2.838], [-2.007, 4.013, 2.838], [-6.02, 8.027, 2.838], [-10.033, 8.027, 2.838], [0.0, 4.013, 4.257], [-8.027, 8.027, 4.257], [4.013, 4.013, 4.257], [-4.013, 4.013, 4.257], [-4.013, 8.027, 4.257], [0.027, 5.999, 5.746], [-7.975, 10.064, 5.597], [0.076, 1.994, 5.669], [-4.159, 6.016, 5.629], [-8.037, 6.017, 5.801], [-9.912, 10.036, 7.037], [-2.248, 6.082, 7.09], [-6.122, 10.232, 7.15], [-5.986, 5.989, 7.273], [-1.605, 1.984, 7.453], [-0.005, 5.977, 8.347], [-9.893, 8.19, 8.647], [2.438, 3.792, 8.707], [-5.895, 3.992, 8.753], [-2.735, 4.426, 8.89], [-4.968, 7.478, 8.946], [-0.181, 3.41, 8.917], [-7.184, 8.949, 8.942], [-7.685, 11.24, 10.876], [-3.266, 6.781, 10.923], [-1.916, 1.485, 10.912], [-6.329, 5.879, 10.958], [-4.163, 3.637, 10.949], [1.208, 2.371, 10.954], [-5.539, 8.942, 11.031], [-8.602, 8.14, 10.996], [-1.048, 4.593, 11.043], [-0.127, 0.997, 11.903], [-3.692, 8.555, 11.97], [-4.604, 5.436, 11.974], [-9.033, 9.93, 11.938], [-9.951, 6.788, 11.963], [0.786, 4.135, 11.989], [-1.492, 6.358, 12.016], [-2.367, 3.215, 12.001], [-6.828, 7.639, 12.024], [2.561, 3.679, 13.218], [-8.16, 6.326, 13.239], [-5.947, 4.1, 13.256], [-10.404, 8.568, 13.228], [0.332, 5.902, 13.256], [-2.836, 5.003, 13.268], [-5.041, 7.204, 13.272], [-0.58, 2.761, 13.252], [-7.276, 9.477, 13.253], [-1.028, 4.546, 14.51], [-1.909, 1.432, 14.508], [-3.266, 6.775, 14.529], [-4.152, 3.657, 14.525], [-5.495, 9.008, 14.511], [-6.388, 5.883, 14.528], [-7.717, 11.248, 14.493], [-8.62, 8.12, 14.495], [1.202, 2.32, 14.488], [-2.358, 3.212, 15.575], [0.759, 4.098, 15.552], [-4.606, 5.434, 15.589], [-1.471, 6.324, 15.573], [-6.84, 7.678, 15.563], [-3.718, 8.564, 15.58], [-9.065, 9.902, 15.545], [-9.951, 6.785, 15.557], [-0.133, 0.982, 15.562], [-2.775, 5.009, 17.524], [0.342, 5.878, 17.522], [-5.043, 7.252, 17.522], [-5.926, 4.106, 17.523], [-7.278, 9.484, 17.518], [-8.167, 6.38, 17.519], [2.553, 3.666, 17.518], [-10.362, 8.592, 17.518], [-0.54, 2.787, 17.522], [-2.362, 3.208, 19.47], [0.757, 4.1, 19.483], [-4.597, 5.441, 19.458], [-1.471, 6.329, 19.469], [-6.834, 7.678, 19.469], [-3.711, 8.567, 19.461], [-9.061, 9.904, 19.483], [-9.956, 6.784, 19.474], [-0.138, 0.981, 19.476], [-1.027, 4.547, 20.536], [-1.917, 1.428, 20.539], [-3.259, 6.779, 20.521], [-4.147, 3.658, 20.525], [-5.491, 9.012, 20.527], [-6.381, 5.888, 20.52], [-7.72, 11.241, 20.54], [-8.614, 8.119, 20.536], [1.199, 2.318, 20.544], [-2.812, 5.0, 21.785], [0.313, 5.893, 21.794], [-5.04, 7.228, 21.779], [-5.931, 4.11, 21.781], [-7.27, 9.459, 21.792], [-8.161, 6.338, 21.785], [2.542, 3.663, 21.802], [-10.392, 8.566, 21.799], [-0.582, 2.769, 21.799], [-2.365, 3.22, 23.056], [0.76, 4.111, 23.061], [-4.592, 5.449, 23.042], [-1.47, 6.345, 23.045], [-6.817, 7.674, 23.043], [-3.696, 8.571, 23.037], [-9.047, 9.903, 23.06], [-9.939, 6.783, 23.051], [-0.132, 0.986, 23.066], [-1.028, 4.566, 24.108], [-1.916, 1.44, 24.124], [-3.254, 6.794, 24.095], [-4.149, 3.675, 24.112], [-5.474, 9.013, 24.096], [-6.371, 5.898, 24.102], [-7.705, 11.239, 24.12], [-8.594, 8.118, 24.11], [1.21, 2.325, 24.12], [-2.848, 5.015, 26.063], [0.258, 5.876, 26.058], [-5.06, 7.216, 26.068], [-5.988, 4.087, 26.064], [-7.256, 9.397, 26.065], [-8.182, 6.286, 26.067], [2.518, 3.629, 26.057], [-10.389, 8.516, 26.061], [-0.602, 2.773, 26.058], [-1.031, 4.57, 28.012], [-1.916, 1.438, 27.986], [-3.257, 6.797, 28.039], [-4.155, 3.672, 28.008], [-5.472, 9.006, 28.045], [-6.377, 5.894, 28.032], [-7.706, 11.225, 27.998], [-8.598, 8.108, 28.019], [1.209, 2.322, 27.994], [-2.366, 3.221, 29.055], [0.761, 4.112, 29.051], [-4.601, 5.446, 29.088], [-1.47, 6.349, 29.08], [-6.821, 7.663, 29.099], [-3.698, 8.566, 29.11], [-9.052, 9.894, 29.062], [-9.94, 6.771, 29.084], [-0.134, 0.978, 29.043]]}, "structure_relaxed_in_r2scan": {"lattice_angstrom": [[4.013, 4.013, 0.0], [-12.04, 8.027, 0.0], [-6.261, 1.068, 45.206]], "species": ["Ti", "Ti", "Ti", "Ti", "Ti", "Ti", "Ti", "Ti", "Ti", "C", "C", "C", "C", "C", "C", "C", "C", "C", "Ti", "Ti", "Ti", "Ti", "Ti", "Ti", "Ti", "Ti", "Ti", "Ge", "Ge", "Ge", "Ge", "Ge", "Ge", "Ge", "Ge", "Ti", "Ge", "Ge", "Ge", "Ge", "Ge", "Ge", "Ge", "Ge", "Ge", "Ge", "Ge", "Ge", "Ge", "Ge", "Ge", "Ge", "Ge", "Ge", "Ge", "Ge", "Ge", "Ge", "Ge", "Ge", "Ge", "Ge", "Ge", "Ge", "Ge", "Ge", "Ge", "Ge", "Ge", "Ge", "Ge", "Ge", "Ge", "Ge", "Ge", "Ge", "Ge", "Ge", "Ge", "Ge", "Ge", "Ge", "Ge", "Ge", "Ge", "Ge", "Ge", "Ge", "Ge", "Ge", "Ge", "Ge", "Ge", "Ge", "Ge", "Ge", "Ti", "Ge", "Ge", "Ge", "Ge", "Ge", "Ge", "Ge", "Ti", "Ti", "Ti", "Ti", "Ti", "Ti", "Ti", "Ti", "Ti", "C", "C", "C", "C", "C", "C", "C", "C", "C", "Ti", "Ti", "Ti", "Ti", "Ti", "Ti", "Ti", "Ti", "Ti", "C", "C", "C", "C", "C", "C", "C", "C", "C", "Ti", "Ti", "Ti", "Ti", "Ti", "Ti", "Ti", "Ti", "Ti", "Si", "Si", "Si", "Si", "Si", "Si", "Si", "Si", "Si", "Ti", "Ti", "Ti", "Ti", "Ti", "Ti", "Ti", "Ti", "Ti", "C", "C", "C", "C", "C", "C", "C", "C", "C", "Ti", "Ti", "Ti", "Ti", "Ti", "Ti", "Ti", "Ti", "Ti", "C", "C", "C", "C", "C", "C", "C", "C", "C", "Ti", "Ti", "Ti", "Ti", "Ti", "Ti", "Ti", "Ti", "Ti", "Si", "Si", "Si", "Si", "Si", "Si", "Si", "Si", "Si", "Ti", "Ti", "Ti", "Ti", "Ti", "Ti", "Ti", "Ti", "Ti", "C", "C", "C", "C", "C", "C", "C", "C", "C"], "cartesian_positions_angstrom": [[-4.145, 7.481, -14.807], [-7.271, 6.609, -14.812], [-9.459, 8.853, -14.802], [0.328, 3.043, -14.779], [-5.033, 4.352, -14.776], [-6.352, 9.735, -14.796], [3.434, 3.924, -14.785], [-1.899, 5.264, -14.754], [-2.806, 2.134, -14.742], [-10.806, 7.496, -13.55], [-5.491, 6.156, -13.546], [-4.619, 9.289, -13.528], [2.126, 2.598, -13.518], [-2.354, 7.036, -13.51], [-1.037, 1.682, -13.497], [-7.694, 8.407, -13.53], [-3.253, 3.901, -13.462], [-0.109, 4.808, -13.422], [0.792, 1.217, -12.547], [-6.884, 4.808, -12.54], [-9.03, 7.094, -12.484], [-3.71, 5.708, -12.493], [-1.453, 3.438, -12.461], [-5.945, 7.909, -12.514], [-8.097, 10.213, -12.465], [1.673, 4.311, -12.415], [-0.571, 6.624, -12.405], [-7.418, 6.61, -10.458], [-5.343, 4.886, -10.47], [0.037, 2.534, -10.435], [-4.09, 7.264, -10.473], [-9.51, 9.439, -10.424], [-6.121, 10.058, -10.19], [-2.568, 2.161, -10.211], [-1.927, 5.818, -10.116], [-12.11, 7.96, -9.863], [1.533, 3.934, -8.988], [-5.981, 8.001, -8.809], [-2.196, 3.958, -8.516], [-9.861, 7.959, -8.469], [-1.931, 7.742, -8.432], [3.956, 4.063, -7.221], [-4.043, 8.061, -7.16], [-0.111, 4.014, -7.152], [-7.874, 8.036, -7.073], [-4.043, 3.996, -6.956], [0.003, 2.007, -5.717], [-8.018, 6.017, -5.67], [-8.027, 10.093, -5.718], [-0.0, 5.975, -5.647], [-4.024, 6.076, -5.669], [-6.02, 10.033, -4.257], [-2.007, 6.02, -4.257], [-6.02, 6.02, -4.257], [2.007, 2.007, -4.257], [-2.007, 2.007, -4.257], [-10.033, 8.027, -2.838], [-2.007, 8.027, -2.838], [-6.02, 8.027, -2.838], [2.007, 4.013, -2.838], [-2.007, 4.013, -2.838], [-4.013, 8.027, -1.419], [0.0, 4.013, -1.419], [-4.013, 4.013, -1.419], [-8.027, 8.027, -1.419], [4.013, 4.013, -1.419], [-8.027, 6.02, 0.0], [0.0, 6.02, 0.0], [-4.013, 6.02, 0.0], [-8.027, 10.033, 0.0], [0.0, 2.007, 0.0], [-2.007, 6.02, 1.419], [2.007, 2.007, 1.419], [-2.007, 2.007, 1.419], [-6.02, 6.02, 1.419], [-6.02, 10.033, 1.419], [-2.007, 8.027, 2.838], [2.007, 4.013, 2.838], [-2.007, 4.013, 2.838], [-6.02, 8.027, 2.838], [-10.033, 8.027, 2.838], [0.0, 4.013, 4.257], [-8.027, 8.027, 4.257], [4.013, 4.013, 4.257], [-4.013, 4.013, 4.257], [-4.013, 8.027, 4.257], [0.026, 5.997, 5.738], [-7.992, 10.063, 5.573], [0.081, 1.99, 5.654], [-4.148, 6.017, 5.625], [-8.034, 6.01, 5.797], [-9.92, 10.032, 7.024], [-2.255, 6.09, 7.111], [-6.135, 10.235, 7.114], [-5.989, 5.964, 7.27], [-1.578, 2.032, 7.435], [0.072, 6.039, 8.323], [-9.869, 8.173, 8.629], [2.484, 3.787, 8.694], [-5.863, 3.961, 8.766], [-2.738, 4.494, 8.886], [-5.017, 7.528, 8.906], [-0.134, 3.474, 8.872], [-7.222, 8.994, 8.92], [-7.698, 11.234, 10.843], [-3.243, 6.774, 10.864], [-1.926, 1.478, 10.89], [-6.327, 5.873, 10.903], [-4.155, 3.638, 10.902], [1.21, 2.376, 10.898], [-5.528, 8.946, 10.986], [-8.596, 8.14, 10.957], [-1.034, 4.602, 11.004], [-0.128, 1.007, 11.861], [-3.69, 8.556, 11.913], [-4.605, 5.445, 11.926], [-9.033, 9.919, 11.902], [-9.947, 6.784, 11.911], [0.794, 4.131, 11.95], [-1.483, 6.356, 11.971], [-2.356, 3.222, 11.964], [-6.822, 7.635, 11.974], [2.56, 3.672, 13.187], [-8.159, 6.334, 13.206], [-5.944, 4.097, 13.209], [-10.401, 8.568, 13.189], [0.331, 5.909, 13.224], [-2.831, 5.0, 13.224], [-5.033, 7.208, 13.224], [-0.57, 2.774, 13.217], [-7.27, 9.47, 13.22], [-1.022, 4.549, 14.478], [-1.911, 1.434, 14.465], [-3.264, 6.779, 14.467], [-4.15, 3.657, 14.47], [-5.492, 9.006, 14.471], [-6.388, 5.886, 14.475], [-7.716, 11.245, 14.445], [-8.612, 8.116, 14.456], [1.205, 2.326, 14.452], [-2.357, 3.22, 15.529], [0.77, 4.108, 15.521], [-4.604, 5.436, 15.518], [-1.475, 6.33, 15.517], [-6.831, 7.676, 15.526], [-3.703, 8.564, 15.519], [-9.054, 9.906, 15.498], [-9.947, 6.789, 15.51], [-0.128, 0.983, 15.501], [-2.846, 5.017, 17.514], [0.305, 5.928, 17.512], [-5.002, 7.211, 17.511], [-5.92, 4.076, 17.515], [-7.288, 9.483, 17.506], [-8.174, 6.342, 17.51], [2.577, 3.639, 17.508], [-10.402, 8.579, 17.506], [-0.554, 2.745, 17.51], [-2.367, 3.219, 19.485], [0.758, 4.11, 19.479], [-4.601, 5.441, 19.498], [-1.48, 6.336, 19.495], [-6.827, 7.677, 19.477], [-3.705, 8.565, 19.487], [-9.058, 9.906, 19.496], [-9.95, 6.788, 19.487], [-0.136, 0.986, 19.496], [-1.027, 4.549, 20.546], [-1.924, 1.43, 20.546], [-3.262, 6.779, 20.555], [-4.152, 3.656, 20.554], [-5.491, 9.01, 20.542], [-6.386, 5.89, 20.546], [-7.72, 11.239, 20.553], [-8.61, 8.117, 20.547], [1.199, 2.325, 20.552], [-2.81, 4.999, 21.809], [0.312, 5.89, 21.806], [-5.042, 7.229, 21.806], [-5.936, 4.105, 21.81], [-7.269, 9.456, 21.805], [-8.162, 6.336, 21.803], [2.54, 3.662, 21.81], [-10.392, 8.566, 21.809], [-0.58, 2.77, 21.808], [-2.36, 3.218, 23.067], [0.76, 4.108, 23.068], [-4.592, 5.449, 23.066], [-1.474, 6.339, 23.068], [-6.82, 7.674, 23.062], [-3.702, 8.566, 23.068], [-9.049, 9.905, 23.066], [-9.941, 6.78, 23.063], [-0.131, 0.986, 23.07], [-1.022, 4.553, 24.127], [-1.917, 1.43, 24.13], [-3.26, 6.778, 24.133], [-4.147, 3.662, 24.122], [-5.485, 9.009, 24.127], [-6.378, 5.886, 24.123], [-7.708, 11.236, 24.127], [-8.606, 8.115, 24.12], [1.207, 2.32, 24.13], [-2.803, 4.996, 26.111], [0.295, 5.925, 26.108], [-5.088, 7.234, 26.12], [-5.931, 4.101, 26.114], [-7.283, 9.426, 26.114], [-8.145, 6.349, 26.117], [2.559, 3.644, 26.104], [-10.375, 8.564, 26.11], [-0.601, 2.768, 26.104], [-1.031, 4.564, 28.102], [-1.919, 1.434, 28.089], [-3.268, 6.784, 28.115], [-4.155, 3.669, 28.108], [-5.488, 9.002, 28.129], [-6.386, 5.887, 28.129], [-7.713, 11.224, 28.104], [-8.609, 8.107, 28.12], [1.2, 2.316, 28.094], [-2.362, 3.223, 29.147], [0.761, 4.112, 29.141], [-4.601, 5.45, 29.177], [-1.476, 6.347, 29.16], [-6.823, 7.664, 29.187], [-3.703, 8.564, 29.184], [-9.058, 9.896, 29.158], [-9.945, 6.771, 29.175], [-0.135, 0.981, 29.138]]}}], "notes_on_the_results": {"notes": ["a negative interface energy may mean that the two crystals gain by reacting, or may come from where a free chemical potential was put in its range. The barrier is that of the arrangements found, and another search could give a different one", "the search could add or remove atoms at the chemical potentials given, as if from a reservoir, and the interface energy includes what that gained; had the two crystals been their only source, with pure elements left over, the same cells would give 1.67 J/m², or less if those elements reacted in turn"]}, "run_times": ["structure search with the learned potential PET-MAD, 3 runs (228 to 294 atoms): 1,219 to 1,431 s each on 16 vCPUs (AMD EPYC, Intel Xeon).", "r²SCAN relaxation in our DFT code, 2 runs (228 to 230 atoms): 189 to 233 s each on 60 vCPUs (AMD EPYC).", "r²SCAN single point in our DFT code (228 atoms): 754 s on 60 vCPUs (AMD EPYC).", "r²SCAN single point in our DFT code (230 atoms): 456 s on 60 vCPUs (Intel Xeon)."]}